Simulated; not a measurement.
{"formula": "Co3Mn3Nb2O16", "space_group": "P1", "property": "magnetic ground state among collinear orders", "method": {"name": "r²SCAN+U (U = 2.3 eV on Co and 1.7 eV on Mn)", "program": "dft", "known_error": "On oxides and halides with a U in our tests, it told rightly whether a magnet has a net moment or is an antiferromagnet in 158 of 184, missed measured ordered moments by 0.3 μB on average, and gave an order to 10 of 11 that really have none. Its competing phases and elements may have used any of our builds. Put on one zero, their energies agreed within 0.13 meV per atom in nine of ten, but about one magnetic run in fifty ended in another state."}, "notes": ["The moments are spins alone, and a site's is that within a sphere whose radius is about 0.4 of its atom's shortest bond.", "A label such as Co1 counts that element's sites, in the structure's order.", "In our tests on oxides, the gap in r²SCAN with a U missed measured ones by 0.5 eV on average, and was about as often too wide as too narrow.", "With a U, an order of the d orbitals can distort a crystal far more than it really does."], "caution": "Some of these results are doubtful; see the notes after them.", "structure": {"cell": {"a": 5.658, "b": 5.675, "c": 9.158, "alpha": 89.05, "beta": 89.3, "gamma": 60.11}, "sites": [["Co", "1a", 0, 0, 0], ["Co", "1a", 0.1606, 0.668, 0.4981], ["Co", "1a", 0.6552, 0.1737, 0.4995], ["Mn", "1a", 0, 0.4955, 0.9966], ["Mn", "1a", 0.4936, 0, 0.9957], ["Mn", "1a", 0.6556, 0.6681, 0.4964], ["Nb", "1a", 0.1541, 0.1592, 0.715], ["Nb", "1a", 0.4972, 0.4863, 0.2168], ["O", "1a", 0.1615, 0.6651, 0.1125], ["O", "1a", 0.1654, 0.1656, 0.1037], ["O", "1a", 0.314, 0.3162, 0.8792], ["O", "1a", 0.3152, 0.8708, 0.8795], ["O", "1a", 0.3384, 0.3599, 0.3827], ["O", "1a", 0.3399, 0.8027, 0.3809], ["O", "1a", 0.4847, 0.5042, 0.6019], ["O", "1a", 0.4929, 0.9994, 0.6123], ["O", "1a", 0.6633, 0.6675, 0.1131], ["O", "1a", 0.665, 0.1574, 0.1136], ["O", "1a", 0.7882, 0.3608, 0.3797], ["O", "1a", 0.8284, 0.838, 0.4001], ["O", "1a", 0.8318, 0.8336, 0.8982], ["O", "1a", 0.8669, 0.3193, 0.8805], ["O", "1a", 0.9883, 0.9972, 0.6116], ["O", "1a", 0.9888, 0.5055, 0.6119]], "relaxed_in": "r²SCAN+U (U = 2.3 eV on Co and 1.7 eV on Mn)", "starting_structure": "a calculated one from the Materials Project"}, "values": {"magnetic_order": "ferromagnetic", "kind_of_order_is_decided_in_this_method": false, "net_moment_μB_per_formula_unit": 10.0, "magnetisation_T": 0.46, "site_moments_μB": {"Co1": 0.04, "Co2": 1.14, "Mn3": 2.63, "Mn1": 2.64, "Mn2": 2.63, "O7": -0.04, "O5": -0.08, "O3": -0.07, "O14": -0.03, "O4": -0.04, "O11": -0.04, "O6": -0.11}, "list_of_orders": [{"order": "parallel spins", "energy_meV_per_magnetic_atom": 0}, {"order": "spins opposed in none of the Co2–Mn3 pairs at 2.80 Å, all at 2.86 Å, all of the Co2–Mn1 pairs at 4.82 Å and none of the Mn2–Mn3 pairs at 4.85 Å", "energy_meV_per_magnetic_atom": 0.0}, {"order": "spins opposed in none of the Co2–Mn3 pairs at 2.80 Å, all at 2.86 Å, none of the Co2–Mn1 pairs at 4.82 Å and none of the Mn2–Mn3 pairs at 4.85 Å", "energy_meV_per_magnetic_atom": 0.2}, {"order": "spins opposed in all of the Co2–Mn3 pairs at 2.80 Å, none at 2.86 Å, none of the Co2–Mn1 pairs at 4.82 Å and all of the Mn2–Mn3 pairs at 4.85 Å", "energy_meV_per_magnetic_atom": 4.6}]}, "ground_state": {"method": "r²SCAN+U", "program": "dft", "energy_above_hull_meV_per_atom": 95}, "notes_on_the_results": {"notes": ["By their coarse meshes of k-points, the list's energies can be several meV off.", "The crystal's relaxation began in space group Cm with 24 atoms in the primitive cell, and didn't keep that symmetry.", "The magnetic order is undecided, since the lowest states are too close to rank with confidence. One of them has opposed spins and no net moment, and the values are for another.", "No state is clearly lower than this one, of those found from 44 collinear starts. The list's distances and energies, per magnetic atom, are from rougher runs with fewer k-points, on the structure relaxed from parallel spins. With the two compared states relaxed and with the full k-points, the best other state lies 0.4 meV per magnetic atom lower. That is so slight that parallel spins are shown by convention. In the rougher runs, an opposed order at +2.8 meV per magnetic atom has a gap in r²SCAN+U that is 0.09 eV wider than parallel spins'. The list leaves out further states, from +0.3 up. The atoms that count as magnetic here are 1/3 of the Co and all of the Mn.", "The electrons with a U may settle in several states, and this is the lowest that a search found in this cell. The orbitals with a U have less symmetry than the starting structure, and the atoms were free to follow. A run that starts from free atoms' orbitals, with high parallel spins, ends instead in a metal. That lies 112 meV per atom above the lowest state that a search of the orbitals finds, with both on a starting guess that a learned potential had relaxed and DFT hadn't."]}}